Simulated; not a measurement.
{"formula": "Li2In", "space_group": "Cmcm", "property": "phonon-limited electrical resistivity", "method": {"name": "Harmonic phonons and their coupling to the electrons by linear response in r²SCAN, without spin–orbit coupling, and then the Boltzmann equation, whose result our own script scales to the converged plasma energy", "program": "dft", "known_error": "In our tests it gave 0.35 to 1.6 times the measured resistivities of 37 compounds, and typically 0.85 times."}, "notes": ["The mesh of phonons stands for a supercell 14 Å wide. The electrons' smearing of 0.4 eV, with which the phonons were calculated, can hide a weak charge-density wave. For the sums over the Fermi surface, the phonons and their coupling were interpolated onto a much denser mesh.", "The resistivity that is given without an axis is the inverse of the conductivity's mean over directions, the mean free path is a mean too, and the plasma energy a root mean square.", "In our tests on 20 superconductors, λ in r²SCAN was typically 1.5 times the value inferred from experiment."], "caution": "Some of these results are doubtful; see the notes after them.", "values": {"resistivity_300K_microohm_cm": 15, "resistivity_by_axis_300K_microohm_cm": {"a": 16, "b": 22, "c": 11}, "resistivity_rise_300K_percent_per_K": 0.37, "resistivity_77K_microohm_cm": 2.5, "resistivity_of_8nm_wire_along_best_of_three_axes_300K_microohm_cm": 23, "current_weighted_mean_free_path_300K_nm": 11, "drude_lifetime_300K_fs": 11, "electronic_thermal_conductivity_by_wiedemann_franz_300K_W_per_m_K": 48, "plasma_energy_eV": 5.4, "plasma_energy_by_axis_eV": {"a": 5.5, "b": 4.4, "c": 6.2}, "root_mean_square_fermi_speed_1e6_m_per_s": 0.91, "states_of_both_spins_at_fermi_level_per_eV_per_atom": 0.25, "electron_phonon_coupling_lambda": 0.39, "transport_electron_phonon_coupling": 0.4, "phonon_energy_below_which_half_of_the_transport_coupling_lies_meV": 13, "phonon_energy_below_which_half_of_the_resistivity_at_77K_lies_meV": 7.5}, "structure": {"cell": {"a": 4.736, "b": 9.968, "c": 4.724}, "sites": [["Li", "4c", 0, 0.0895, 0.25], ["Li", "4c", 0, 0.7422, 0.25], ["In", "4c", 0, 0.4132, 0.25]], "relaxed_in": "r²SCAN", "starting_structure": "a calculated one from the Materials Project"}, "ground_state": {"method": "r²SCAN", "program": "dft", "energy_above_hull_meV_per_atom": 0, "magnetic_order": "none"}, "notes_on_the_results": {"notes": ["In μΩ cm, the resistivity is 1207 times the transport coupling, λ_tr, over the square of the plasma energy in eV, times 0.94 for how fully 300 K excites the phonons, and times 0.99 for the rest: the current favours the states that scatter least, and the bands change within kT of the Fermi level. The rise with temperature and the value at 77 K are by Ziman's formula, which at 77 K lay 10 to 80% above the full Boltzmann equation in our tests.", "The wire is a square one along c, the best of three directions at right angles, whose walls scatter every electron diffusely. Wires in other directions may differ: in our two tests on cubic metals, they gave up to 7% more in NiAl, and about twice as much in ReO₃.", "The mean free path isn't scaled to the converged plasma energy, and its convergence with the mesh for the Fermi surface wasn't checked. With an eighth of the points on the mesh for the Fermi surface, the resistivity comes out within 1%, and the wire's differs by 1%. The full mesh's density of states is within 3% of the converged one. The phonons' own mesh wasn't refined. The phonons were calculated directly at none of the wavevectors that would double the primitive cell, so an instability there could be missed.", "The remaining notes are on the crystal's structure and ground state.", "Learned potentials relaxed some other structures of this formula and put them higher, and DFT didn't calculate them, so one may still be lower."]}, "run_times": {"this_property": ["r²SCAN single point, 2 runs (6 atoms): 7 s (96 k-points) and 20 s (864 k-points) on 4 vCPUs (Intel Xeon).", "r²SCAN relaxation (6 atoms, 320 k-points, 7 steps): 19 s on 4 vCPUs (Intel Xeon).", "r²SCAN relaxation (6 atoms, 864 k-points, 5 steps): 11 s on 16 vCPUs (Intel Xeon).", "r²SCAN DFPT electron–phonon coupling with its ground state, Boltzmann resistivity and Eliashberg equations (6 atoms, 6×6×6 k-mesh, 3×3×3 q-mesh, 18×18×18 fine k- and q-mesh): 4.3 min on 60 vCPUs (Intel Xeon).", "Together these used 4.4 vCPU-hours."]}}